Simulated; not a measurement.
{"formula": "RbMnIBr2", "space_group": "P2_1/m", "property": "Bader charges", "method": {"name": "r²SCAN+U+rVV10 (U = 1.7 eV on Mn), with Bader's analysis of the density", "program": "our DFT code", "known_error": "In our tests on over 100 crystals, our DFT code's and VASP's mean charges of an element differed by 0.01 e in the median, and by about 0.3 e at most, in perchlorates, where our DFT code's match a calculation with all the electrons."}, "notes": ["A Bader charge is not an oxidation state: in a salt it's usually smaller, and in an alloy it also counts how the atoms share the space.", "Our own script averages the atoms' charges, and gives any maximum of the density on a bond between two like atoms of a non-metal or metalloid to those atoms.", "The values leave out spin–orbit coupling.", "The remaining notes are on the crystal's structure and ground state.", "In our tests on five chlorides and bromides, the gap in r²SCAN with a U was up to 1.5 eV too narrow.", "With spin–orbit coupling a gap in r²SCAN+U+rVV10 is usually too narrow, so it needn't be nearer the real one than the gap without.", "r²SCAN+U+rVV10 can choose the wrong magnetic order, or give one to a crystal that really has none."], "caution": "The crystal's structure or ground state is in some doubt; see the notes after the results.", "values": {"mean_charges_e": {"Rb": 0.84, "Mn": 1.29, "I": -0.68, "Br": -0.72}, "mean_basin_volumes_Å3": {"Rb": 29.0, "Mn": 14.6, "I": 53.7, "Br": 39.8}}, "structure": {"cell": {"a": 8.097, "b": 5.777, "c": 7.654, "beta": 82.78}, "sites": [["Rb", "2e", 0.1086, 0.25, 0.2991], ["Mn", "2e", 0.4643, 0.25, 0.8201], ["I", "2e", 0.1339, 0.25, 0.8036], ["Br", "2e", 0.5312, 0.25, 0.1387], ["Br", "2e", 0.7003, 0.25, 0.5813]], "relaxed_in": "r²SCAN+U+rVV10 (U = 1.7 eV on Mn)", "starting_structure": "a calculated one from the Alexandria database"}, "ground_state": {"method": "r²SCAN+U+rVV10", "program": "our DFT code", "energy_above_hull_meV_per_atom": 55, "magnetic_order": "antiferromagnetic"}, "notes_on_the_results": {"notes": ["The remaining notes are on the crystal's structure and ground state.", "The crystal's relaxation moved far from the starting structure."]}, "run_times": {"this_property": ["Our DFT code, r²SCAN+U+rVV10 single point with Bader charges (20 atoms, 60 k-points, spin-polarised): 71 s on 16 vCPUs (Intel Xeon)."]}}